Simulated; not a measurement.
{"formula": "Sr2PdTiO6", "space_group": "I4/m", "property": "lattice thermal conductivity", "of": {"temperature_K": 300}, "method": {"name": "harmonic phonons by finite displacements in r²SCAN", "program": "Our DFT code for the forces and phonopy 4.13 for the interpolation, with our own scripts for the force constants and sums", "known_error": "In our tests of r²SCAN, 11 of 136 crystals with a measured structure had an imaginary mode, and in 7 crystals whose lowest mode was at 20i to 73i cm⁻¹, VASP's lay within 9 cm⁻¹ of it."}, "notes": ["Wavevectors q are in the reciprocal axes of the conventional cell."], "caution": "Some of these results are doubtful; see the notes after them.", "structure": {"cell": {"a": 5.511, "c": 7.886}, "sites": [["Sr", "4d", 0, 0.5, 0.25], ["Pd", "2a", 0, 0, 0], ["Ti", "2b", 0, 0, 0.5], ["O", "4e", 0, 0, 0.2524], ["O", "8h", 0.2202, 0.2856, 0]], "relaxed_in": "r²SCAN", "starting_structure": "a calculated one, made by putting other elements into a structure from the Materials Project or the Crystallography Open Database and relaxing it with the learned potential PET-OMat"}, "values": {"conductivity_W_per_m_K": null}, "ground_state": {"method": "r²SCAN", "program": "our DFT code", "energy_above_hull_meV_per_atom": 4, "magnetic_order": "none"}, "notes_on_the_results": {"notes": ["No conductivity was calculated, since the Boltzmann equation needs every phonon to be real.", "There are imaginary modes at 3 of the 5 wavevectors that were calculated. The lowest calculated mode is 25i cm⁻¹ at q = (1/4, 1/4, 0). It has 79% of its kinetic energy on O and 19% on Sr. O moves furthest. So the crystal would probably distort at 0 K, unless zero-point motion prevents it. Heat can make such a structure stable, which harmonic phonons can't show.", "The remaining notes are on the crystal's structure and ground state.", "In our tests on compounds of Rh, Ir, Pd, Pt or Au with oxygen or a halogen, so narrow a gap in r²SCAN was typically 45 to 65% narrower than HSE06's, which may itself be too wide."]}, "run_times": {"this_property": ["Our DFT code, r²SCAN single point, 14 runs (10 atoms): from 12 s (6×6×6 k-mesh) to 37 s (200 k-points) on 4 vCPUs (AMD EPYC), summing to 7.0 min.", "Our DFT code, r²SCAN single point, 43 runs: from 11 s (20 atoms, 108 k-points) to 40 s (40 atoms, 50 k-points) on 16 vCPUs (AMD EPYC), summing to 14 min.", "Our DFT code, r²SCAN DFPT permittivity and Born charges with their ground state (10 atoms, 6×6×6 k-mesh, further k-points of its own for the field's response): 21 s on 16 vCPUs (AMD EPYC).", "phonopy, phonon spectrum and thermal properties from given force constants (10 atoms): 4 s on 4 vCPUs (AMD EPYC).", "phonopy, phonon density of states from given force constants (10 atoms): 3 s on 4 vCPUs (AMD EPYC).", "Together these used 4.4 vCPU-hours."]}}